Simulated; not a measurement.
{"formula": "PtHg2", "space_group": "P4/mmm", "property": "relaxed structure and ground state", "method": {"name": "revPBE+D3", "program": "dft", "in_general": "The crystal is relaxed with density functional theory in a plane-wave PAW code, using revPBE+D3, with spin. That is revPBE, a GGA functional, with the D3(BJ) correction for dispersion forces. DFT starts from a learned potential's guess (PET-MAD or PET-OMat) where that lies near the starting structure, and from the starting structure too where the guess goes far. A few collinear magnetic orders are tried wherever a moment survives, and the relaxation keeps the starting symmetry unless such an order lowers it. All this is at 0 K, for perfectly ordered crystals, without zero-point energy, spin–orbit coupling or a Hubbard U."}, "values": {"volume_Å3_per_atom": 21.91, "density_g_per_cm3": 15.06, "formation_energy_eV_per_atom": 0.029, "band_gap_eV": 0.0, "magnetic_order": "none"}, "structure": {"cell": {"a": 4.712, "c": 2.961}, "sites": [["Pt", "1a", 0, 0, 0], ["Hg", "2e", 0, 0.5, 0.5]], "relaxed_in": "revPBE+D3", "starting_structure": "a measured one from the Crystallography Open Database", "before_relaxation": {"space_group": "P4/mmm", "cell": {"a": 4.687, "c": 2.913}, "sites": [["Pt", "1a", 0, 0, 0], ["Hg", "2e", 0, 0.5, 0.5]]}}, "measured": ["Measured at an unlisted temperature: a = 4.687 Å and c = 2.913 Å (Monatshefte für Chemie 84, 211, 1953; COD 1523216). The relaxed volume is 2.7% larger."], "notes_on_the_results": {"notes": ["Relaxed PtHg₂: space group P4/mmm, 3 atoms in the primitive cell, 21.91 Å³ per atom, 15.06 g/cm³", "Neighbours: Pt has 8 Hg at 2.78 Å and 2 Pt at 2.96 Å. Hg has 4 Pt at 2.78 Å and 6 Hg (2 at 2.96 and 4 at 3.33 Å).", "Formation energy: 0.029 eV per atom, from fcc Pt (space group Fm-3m) and bcc Hg (space group Im-3m; revPBE+D3 puts this form 12 meV per atom lower than α-Hg).", "Magnetism: no moments. No lower state came from starting with parallel spins.", "Band gap (revPBE+D3): none, so it is a metal. The density of states at the Fermi level, averaged over about 0.1 eV, is 0.31 per eV per atom."]}, "run_times": {"this_calculation": ["revPBE+D3 single point, 4 runs (3 atoms): from 3 s to 9 s (both of those: 504 k-points, spin-polarised, light settings) on 4 vCPUs, summing to 26 s.", "revPBE+D3 relaxation, 2 runs (3 atoms, 5 steps): 13 s (576 k-points) and 30 s (3,168 k-points) on 4 vCPUs.", "revPBE+D3 single point with band energies (3 atoms, 648 k-points, bands at 301 k-points): 13 s on 4 vCPUs (Intel Xeon).", "s-dftd3, D3 dispersion energies at several volumes (3 atoms): 1 s on 4 vCPUs (Intel Xeon).", "Together these used 5.5 vCPU-minutes."]}}